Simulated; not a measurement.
{"formula": "Nb3VS6", "space_group": "P6_322", "property": "surface energy and work function", "of": {"face": "(1 0 -1 1)", "terminations": ["Nb, with S at 0.20 Å, S at 0.62 Å, Nb at 0.77 Å, S at 0.98 Å and V at 1.17 Å beneath it as cut", "S, with S at 0.44 Å, Nb at 0.61 Å, S at 0.78 Å, S at 1.22 Å, Nb at 1.37 Å, S at 1.57 Å, S at 1.99 Å, Nb at 2.15 Å, S at 2.35 Å and V at 2.54 Å beneath it as cut"]}, "method": {"name": "r²SCAN on a slab", "program": "dft", "known_error": "In our r²SCAN tests on four faces of Fe and Ni, work functions were 0.25 to 1.0 eV too low, and Fe's mean surface energy matched measurement; other magnets' are untested."}, "notes": ["Those differ slightly, which adds to the error of any difference between the runs, and can by itself fail a check.", "The slab was started in the crystal's magnetic order, and no other was tried at the face.", "The surface stress is rough: in our test on one face of a metal, it went from 0.8 to 1.9 N/m with the mesh and the thickness.", "The moments are sizes, for each element's outermost atoms, however deep those lie. Each is within a sphere whose radius is about 0.4 of its atom's shortest bond, so a change in that bond at the face changes the value by that alone.", "The cut breaks 11.7 Nb–S (2.48 to 2.49 Å), 10.4 Nb–Nb (3.35 Å) and 2.6 V–S (2.43 Å) bonds per nm², for the two new faces together.", "The slab's two sides differ, so its energy and stress are their means, and any pair of numbers is in the order of the terminations.", "The slab is bare and stoichiometric. A learned potential (PET-OMat) chose its cut and starting positions, from which r²SCAN relaxed it, with its middle held. A reconstruction may have been missed, and no other thickness was tried.", "The remaining notes are on the crystal's structure and ground state.", "r²SCAN can give a metal moments that are too large, or that the real one lacks, and can choose the wrong order."], "caution": "The crystal's structure or ground state is in some doubt; see the notes after the results.", "structure": {"cell": {"a": 5.8, "c": 12.218}, "sites": [["Nb", "2a", 0, 0, 0], ["Nb", "4f", "1/3", "2/3", 0.5024], ["V", "2c", "1/3", "2/3", 0.25], ["S", "12i", 0.0032, 0.3346, 0.372]], "relaxed_in": "r²SCAN", "starting_structure": "a calculated one from the Materials Project", "slab": {"atoms": 60, "thickness_A": 13.9, "surface_cell": {"a": 5.8, "b": 13.52, "gamma": 77.6}}}, "values": {"mean_surface_energy_J_per_m2": 1.64, "work_function_eV": [3.86, 5.07], "mean_tensile_surface_stress_averaged_over_directions_N_per_m": 0.4, "outer_atoms_move_out_from_slab_middle_A": [{"Nb": -0.37}, {"S": 0.07}], "moment_within_spheres_of_topmost_atoms_μB": [{"V": 2.01}, {"V": 1.8}], "their_moment_within_spheres_in_the_crystal_μB": [{"V": 1.8}, {"V": 1.8}]}, "ground_state": {"method": "r²SCAN", "program": "dft", "energy_above_hull_meV_per_atom": 0, "magnetic_order": "antiferromagnetic", "kind_of_order_is_decided_in_this_method": false}, "notes_on_the_results": {"notes": ["Another cut of this face gives 1.57 J/m², as the mean of its two sides.", "The remaining notes are on the crystal's structure and ground state.", "The magnetic order is undecided, since the lowest states are too close to rank with confidence.", "The ground state's bands, in r²SCAN, touch or overlap only slightly, and that functional can close a real gap."]}, "run_times": {"this_property": ["The learned potential PET-OMat, first guess at the structure, which DFT may not use (20 atoms): 11 s on 4 vCPUs (AMD EPYC).", "The learned potential PET-OMat, screening and relaxations of candidate slabs, 4 runs: from 44 s (at most 96 atoms, 1 face) to 2.9 min (at most 96 atoms, 8 faces) on 16 vCPUs, summing to 8.0 min.", "r²SCAN relaxation in a fixed cell, 6 runs (spin-polarised, cell with vacuum): from 36 s (20 atoms, 49 k-points, 4 steps) to 8.0 min (60 atoms, 21 k-points, 7 steps) on 16 vCPUs (AMD EPYC), summing to 27 min.", "r²SCAN single point, 9 runs (spin-polarised): from 40 s (20 atoms, 100 k-points, cell with vacuum) to 8.8 min (60 atoms, 40 k-points, cell with vacuum) on 16 vCPUs (AMD EPYC), summing to 34 min.", "r²SCAN single point (60 atoms, 50 k-points, spin-polarised, cell with vacuum): 62 min on 16 vCPUs (AMD EPYC).", "Together these used 35 vCPU-hours.", "These runs were for 6 cuts of its faces together."]}}